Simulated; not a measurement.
{"formula": "Y5Rh2O12", "space_group": "C2/m", "property": "plasma frequency and Fermi velocity", "method": {"name": "r²SCAN", "program": "The DFT code and BoltzTraP2 26.3.1", "known_error": "In our tests on 28 metals, its plasma frequencies missed the measured ones by 13% in the median and were mostly too high, most of all in the magnets Fe and FeSn, at 1.7 and 2.6 times the measured."}, "notes": ["BoltzTraP2 interpolated the bands from 1700 irreducible k-points. The sums over the Fermi surface are at 300 K, without spin–orbit coupling. The plasma frequency is Drude's, unscreened. All electrons are taken to have one mean free path λ, which isn't calculated. Correlations that make electrons heavier are left out.", "These are the figures of the magnetic order that is given, and can change much with that order.", "The remaining notes are on the crystal's structure and ground state.", "Without a U, r²SCAN can turn an insulating oxide or halide with moments into a metal.", "r²SCAN can give a metal moments that are too large, or that the real one lacks, and can choose the wrong order."], "caution": "Some of these results are doubtful; see the notes after them.", "values": {"plasma_frequency_eV": 0.92, "rms_fermi_velocity_1e5_m_per_s": 1.28, "resistivity_times_mean_free_path_1e-16_ohm_m2": 80.5, "lowest_plasma_frequency_eV": 0.23, "highest_plasma_frequency_eV": 1.37, "resistivity_times_mean_free_path_along_best_axis_1e-16_ohm_m2": 38.7, "resistivity_times_mean_free_path_along_worst_axis_1e-16_ohm_m2": null, "spin_polarisation_of_current_percent": -100}, "structure": {"cell": {"a": 12.276, "b": 5.868, "c": 7.223, "beta": 107.23}, "sites": [["Y", "2a", 0, 0, 0], ["Y", "4i", 0.3027, 0, 0.1399], ["Y", "4i", 0.309, 0, 0.6703], ["Rh", "4h", 0, 0.2463, 0.5], ["O", "4i", 0.0002, 0, 0.681], ["O", "4i", 0.4997, 0, 0.312], ["O", "8j", 0.1524, 0.2492, 0.0741], ["O", "8j", 0.1648, 0.2638, 0.5832]], "relaxed_in": "r²SCAN", "starting_structure": "a calculated one from the Alexandria database"}, "ground_state": {"method": "r²SCAN", "program": "dft", "energy_above_hull_meV_per_atom": 0, "magnetic_order": "ferromagnetic", "kind_of_order_is_decided_in_this_method": false}, "notes_on_the_results": {"notes": ["The plasma frequency is 1.37 eV along b, 0.79 at 2° from a and 0.23 at 2° from the normal to the ab plane, with a root mean square of 0.92.", "The resistivity times λ is 38.7 × 10⁻¹⁶ Ω m² along b, 93.9 along a and 1300 normal to the ab plane, with a harmonic mean of 80.5. A product of over 999 isn't given as a value, since it is only rough, and the k-mesh's noise can make it far too low.", "The mean plasma frequency is 0.00 eV for the majority spin and 0.92 eV for the minority spin, which add in squares. In these sums the two spins have 0.00 and 0.26 states per eV and atom. With one relaxation time, the current's spin polarisation is 100%, in favour of the minority spin.", "In this method it has few carriers, whose number rests on a slight overlap of the bands, so these figures are only rough.", "The remaining notes are on the crystal's structure and ground state.", "The magnetic order is undecided, since the lowest states are too close to rank with confidence.", "The ground state leaves out spin–orbit coupling, which is strong on Rh, and can change or remove the moments, and with them the order and any gap."]}, "run_times": {"this_property": ["r²SCAN single point with band energies, 10 runs (19 atoms, 400 k-points, spin-polarised): from 37 s (bands at 88 k-points) to 88 s (bands at 320 k-points) on 16 vCPUs (AMD EPYC), summing to 11 min.", "BoltzTraP2, band interpolation and Boltzmann transport, 4 runs (19 atoms, 7 bands): from 2 s (262 irreducible k-points) to 11 s (1,700 irreducible k-points) on 4 vCPUs (AMD EPYC), summing to 20 s.", "Together these used 2.8 vCPU-hours."]}}